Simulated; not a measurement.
{"formula": "BaGa2O4", "space_group": "Ama2", "property": "Seebeck coefficient against doping and temperature", "of": {"carriers": "holes"}, "method": {"name": "Boltzmann equation at a constant relaxation time, on HSE06's bands with spin–orbit coupling, as our own script fitted them to its levels and r²SCAN's", "program": "The DFT code and BoltzTraP2 26.3.1", "known_error": "In our only tests with gaps over 1 eV in r²SCAN, on three oxides and TiCoSb, whose gaps reach 2.2 eV, it fell short of all 14 measured coefficients, typically by a third. Our checks add no k-points between the lines that a note describes, so a value can occasionally be off by several times what they show, above all where many bands cross near an edge, as in a supercell."}, "notes": ["Each mass is that of one parabolic band with as many holes and the same conductivity or Seebeck coefficient.", "The values without an axis are for grains of all orientations side by side.", "While one sign of carrier conducts, the coefficient depends on how the relaxation time changes with energy, and not on its length. The second set of values has scattering in proportion to the density of states, which in doped crystals missed measurements by more, nearly always falling short, and sometimes had the wrong sign.", "Doping only moves the Fermi level in the static crystal's bands, which is crude at 10²¹ per cm³. Phonon drag and polarons are left out, and whether the crystal can be so doped or so heated isn't calculated.", "The remaining notes are on the crystal's structure and ground state.", "The gap in r²SCAN is typically 20 to 30% too narrow, by our tests."], "caution": "Some of these results are doubtful; see the notes after them.", "values": {"net_doping_per_cm3": [1e+18, 1e+19, 1e+20, 1e+21], "seebeck_coefficient_microvolt_per_K": {"300 K": [684, 487, 298, 139], "600 K": [794, 596, 399, 208], "900 K": [844, 645, 447, 252]}, "seebeck_coefficient_with_scattering_by_density_of_states_microvolt_per_K": {"300 K": [565, 368, 183, 41], "600 K": [702, 504, 308, 126], "900 K": [771, 573, 375, 184]}, "seebeck_coefficient_by_axis_microvolt_per_K": {"a": {"300 K": [690, 492, 302, 143], "600 K": [794, 595, 398, 206], "900 K": [835, 636, 438, 241]}, "b": {"300 K": [678, 481, 294, 140], "600 K": [798, 600, 402, 213], "900 K": [854, 656, 458, 264]}, "c": {"300 K": [677, 480, 288, 121], "600 K": [788, 590, 392, 204], "900 K": [854, 656, 458, 265]}}, "conductivity_over_relaxation_time_1e18_per_ohm_m_s": {"300 K": [0.011, 0.11, 1.0, 8.1], "600 K": [0.0058, 0.058, 0.57, 5.1], "900 K": [0.0039, 0.039, 0.39, 3.6]}, "conductivity_over_relaxation_time_by_axis_1e18_per_ohm_m_s": {"a": {"300 K": [0.017, 0.17, 1.7, 13], "600 K": [0.0096, 0.096, 0.94, 8.4], "900 K": [0.0064, 0.064, 0.63, 5.8]}, "b": {"300 K": [0.011, 0.11, 1.0, 7.9], "600 K": [0.0057, 0.057, 0.57, 5.0], "900 K": [0.004, 0.04, 0.4, 3.7]}, "c": {"300 K": [0.0041, 0.041, 0.4, 3.0], "600 K": [0.0021, 0.021, 0.2, 1.8], "900 K": [0.0014, 0.014, 0.14, 1.3]}}, "fermi_level_below_the_valence_band_top_eV": {"300 K": [-0.13, -0.07, -0.01, 0.07], "600 K": [-0.35, -0.23, -0.11, 0.01], "900 K": [-0.6, -0.42, -0.24, -0.05]}, "conductivity_mass_in_electron_masses": {"300 K": [2.7, 2.7, 2.8, 3.5], "600 K": [4.9, 4.9, 4.9, 5.6], "900 K": [7.2, 7.2, 7.2, 7.8]}, "seebeck_mass_in_electron_masses": {"300 K": [4.4, 4.4, 4.6, 5.5], "600 K": [5.1, 5.1, 5.1, 5.1], "900 K": [5.0, 5.0, 5.0, 5.0]}, "highest_power_factor_over_relaxation_time_1e10_W_per_m_K2_s": {"300 K": 16, "600 K": 22, "900 K": 23}, "doping_at_that_power_factor_per_cm3": {"300 K": 8e+20, "600 K": 1e+21, "900 K": 1e+21}, "seebeck_coefficient_at_that_power_factor_microvolt_per_K": {"300 K": 151, "600 K": 208, "900 K": 252}, "gap_of_these_bands_eV": 4.79}, "structure": {"cell": {"a": 8.887, "b": 9.323, "c": 5.334}, "sites": [["Ba", "4b", 0.25, 0.0035, 0], ["Ga", "8c", 0.053, 0.3276, 0.0229], ["O", "4a", 0, 0, 0.6642], ["O", "4b", 0.25, 0.3007, 0.1188], ["O", "8c", 0.0398, 0.3248, 0.6795]], "relaxed_in": "r²SCAN", "starting_structure": "a calculated one from the Open Quantum Materials Database"}, "ground_state": {"method": "r²SCAN", "program": "dft", "energy_above_hull_meV_per_atom": 11, "magnetic_order": "none"}, "notes_on_the_results": {"notes": ["The bands are r²SCAN's, corrected by a fit to HSE06's own levels at 38 k-points. Near the edges the fit misses a point that is left out of it by about 3 meV, on average.", "The bands have a gap of 4.79 eV, against a gap of 3.71 eV in r²SCAN with spin–orbit coupling.", "Within 0.3 eV of their top, the valence bands have maxima at Γ (one valley), at Γ (one valley, 0.05 eV lower), at the zone-boundary point k = (0.5, 0.5, 0.5) (2 valleys, in one spin–orbit branch, 0.10 eV lower), at a point near k = (0.5, 0.64, 0) (2 valleys, in one spin–orbit branch, 0.17 eV lower) and further off at other points. Here k is in the reciprocal axes of the conventional cell. Valleys with a barrier of under 15 meV between them count as one. Where the coupling parts the spins, a valley that is named for a point may lie beside it. Where two bands cross, the interpolation can make the crossing look like a valley.", "The sums count the calculated bands' states within 1.2 eV of the band edges, with BoltzTraP2's limit on the Fermi function's argument (fd._FD_XMAX) set to 60. For the second set, our script finds the mean squared velocity at each energy in bins of 0.005 meV, on up to eight randomly shifted k-meshes.", "BoltzTraP2 interpolated the bands from 337 k-points that symmetry leaves distinct, and misses further points near the edges by about 1 meV. The crystal's lattice planes lie up to 8.9 Å apart, so each k-point near a band edge was put on a line of 12 across the zone, at right angles to those planes. As a check, the sums were repeated with lines of half as many, and with a Fourier series that is smoother from one line to the next, each time with other random shifts. That changes the given tables of Seebeck coefficients and conductivities by 2% or less, with a coefficient's size taken as at least 86 μV/K and at most 500.", "The highest power factor is sought among the dopings of 10¹⁷ to 10²¹ per cm³ that give the coefficient the carriers' own sign, and leave the Fermi level within 0.5 eV of the gap. At 600 and 900 K it is still rising at one of those limits.", "The remaining notes are on the crystal's structure and ground state.", "The crystal lies 11 meV per atom above another structure of this formula, one built by analogy with a form of BaFe₂O₄, in space group Cmc2_1."]}, "run_times": {"this_property": ["r²SCAN+SOC single point with band energies, 4 runs (14 atoms, 48 k-points): from 8 s (bands at 8 k-points) to 57 s (bands at 40 k-points) on 16 vCPUs, summing to 2.3 min.", "Gaussian-process model of a hybrid's correction to the bands, 3 runs: 2 s each on 4 vCPUs (AMD EPYC), summing to 6 s.", "HSE06+SOC single point with band energies, 2 runs (14 atoms, 18 k-points, light settings): 2.3 min (bands at 18 k-points) and 4.2 min (bands at 12 k-points) on 16 vCPUs (Intel Xeon).", "r²SCAN+SOC single point with band energies, 2 runs (14 atoms, 48 k-points, bands at 111 k-points): 2.7 to 3.0 min each on 16 vCPUs (Intel Xeon).", "BoltzTraP2, band interpolation and Boltzmann transport, 3 runs (14 atoms, 26 bands): from 57 s to 60 s (both of those: 337 irreducible k-points) on 4 vCPUs (Intel Xeon), summing to 2.9 min.", "BoltzTraP2, band interpolation and search for valleys (14 atoms, 26 bands, 121 irreducible k-points): 4 s on 4 vCPUs (Intel Xeon).", "Together these used 4.1 vCPU-hours."]}}